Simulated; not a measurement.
{"step": "TiI4* + SiCl3* → TiI3* + SiCl3I*", "face": "TiSi(210)", "about": "Part of a network of reactions for the thermal atomic layer deposition of TiSi on itself. The slab was cut from the crystal at rev-vdW-DF2's lattice (a = 6.520, b = 3.632, c = 4.994 Å), and is 8.2 Å thick, with its lowest 56% of atoms held and Si outermost. In rev-vdW-DF2 it had the lowest surface energy of 38 endings of 9 low-index faces that aren't polar, each in its smallest cell, at chemical potentials midway between those of the film's equilibria with its two neighbouring solids. In rev-vdW-DF2's tests of this slab with Cl, CO and an adatom, a finer k-mesh than the energies' moved an energy of adsorption by up to 0.005 eV (0.3%), a wider cell (where the site was the same) by 0.006 eV (0.4%), and more held layers by 0.03 eV (1.6%), where the percentages are of those energies' mean size.", "method": "Plane-wave PAW DFT in our DFT code. rev-vdW-DF2 made the structures and vibrations, from starts that learned potentials proposed, and r²SCAN+rVV10, optB88-vdW and RPBE are single points on those structures. optB88-vdW is close kin to rev-vdW-DF2, so their agreement shows little, and RPBE has no dispersion, so it binds large fragments too weakly. A star marks what is adsorbed. Each fragment is alone in its cell on a clean face, where a film that grows is crowded and rough. Energies are electronic, with no zero-point energy unless they say so. The slab is Ti32Si32, with its lowest 36 atoms held, in a cell of 0.97 nm² by 27.5 Å, with a dipole correction. Its k-mesh is 2×2 shifted for structures and 3×3 shifted for energies, which are extrapolated from a Gaussian smearing of 0.2 eV. Each energy had a search for lower electronic states. rev-vdW-DF2's also tested for a magnet, and the other methods have spin only where it found one. Wavenumbers are with the slab held still, so by the reduced mass the stretch of a bond to one of its atoms is too low, by up to about half where that atom is much the lighter. Reactants and products are each at their lowest found, and apart, from runs that aren't among those timed here. For a metal complex that any cycle doses, a whole silane, H2, O2, O3 and N2O, that is only among the forms in which it lands from the gas. Atoms count as bonded within 1.22 times the sum of their covalent radii plus 0.1 Å, and hollows of different stacking aren't told apart.", "search": "The learned potential PET-MAD began 18 scans and 40 guesses with the bonds half made, and refined the lowest, which it also tried at 24 other places. Another learned potential climbed from 32 copies of the lowest tops. DFT tried 3 of the lowest paths, and a lower one may exist. Moves between sites and conformers are taken to be faster than the step. One calculator jumped between all these structures, which is the likely cause of any warning on its trajectory's energy.", "known_errors": ["Against 15 barriers of small molecules on Ru, Rh, Ir and NiAl, derived from measurements (three are those of functionals that match molecular beams, one of them RPBE), the mean absolute error was 0.41 eV (46% of the mean size) in rev-vdW-DF2, 0.50 (55%) in r²SCAN+rVV10, 0.35 (39%) in optB88-vdW and 0.16 (18%) in RPBE. On average rev-vdW-DF2 put the 7 from the gas 0.56 eV (77%) too low, the 5 splittings on the surface 0.29 eV (31%) too low and the 3 recombinations 0.28 eV (22%) too high. In rev-vdW-DF2, 29 differences between them of over 0.2 eV (0.87 on average) were 58% off, and 86% had the right sign. So rev-vdW-DF2 missed our pass mark (0.2 eV and 25%, with differences under 50% off and 85% right in sign). RPBE met it. Trends between faces are barely tested. No measured case had a halogen, a precursor or a large ligand, or was on Mo or a silicide.", "In all 26 whole reactions that were checked against tabulated enthalpies (of metal halides, carbonyls and RuO₄), all four methods put the way from the gaseous precursor to the film too far uphill, by a mean 1.6 to 1.9 eV a molecule (47% to 57% of the mean size). Their spread doesn't show this error, and how it's shared among the steps is unknown.", "A random 162 steps were searched again on PET-MAD alone, about three times as hard and from another seed. In rev-vdW-DF2 its top was over 0.1 eV lower (about 14% of a typical barrier) in 24, and that much higher in 11. Only 10 of the lower ones were converged saddles that lead to the products, and those were at most 0.5 eV lower.", "As a test of the program alone, VASP made r²SCAN+rVV10 single points on the same structures for 1099 steps of smaller fragments without spin. Its barriers differed from our DFT code's by a mean 0.004 eV (0.6% of their mean size), and by at most 0.03."], "outcome": "The top is a saddle that was converged on DFT's forces, with a negative curvature along its mode. DFT relaxations from its two sides gave the structures before and after it. Those could stop at 0.05 eV/Å, so either may be a shelf and no true minimum.", "reaction_energy_eV": {"rev-vdW-DF2": 1.59, "r²SCAN+rVV10": 1.35, "optB88-vdW": 1.5, "RPBE": 0.74, "range": "0.85 eV, 66% of their mean size (0.24 eV without RPBE)", "signs": "agree"}, "in_rev-vdW-DF2": {"apart": {"TiI4*": "Ti to 2 Si and 3 Ti; I to 1 Ti (×3); I to 1 Si and 2 Ti", "SiCl3*": "Cl to 1 Ti (×2); Si to 1 Ti", "TiI3*": "Ti to 2 Si and 3 Ti; I to 1 Ti (×2); I to 2 Ti", "SiCl3I*": "I to 1 Ti"}, "along_the_path": {"before": {"eV_against_the_top_on_the_structures_mesh": -0.57, "parting_Ti1–I3_Å": 2.75, "forming_I3–Si7_Å": 3.71, "bonded": "Ti to 2 Si and 2 Ti; I to 1 Si and 2 Ti; I to 2 Ti; I to 1 Ti (×2); Cl to 1 Ti"}, "top": {"eV_against_the_top_on_the_structures_mesh": 0.0, "parting_Ti1–I3_Å": 2.99, "forming_I3–Si7_Å": 2.69, "bonded": "Ti to 2 Si and 1 Ti; I to 1 Ti (×3); I to 2 Ti"}, "after": {"eV_against_the_top_on_the_structures_mesh": -0.93, "parting_Ti1–I3_Å": 5.22, "forming_I3–Si7_Å": 2.52, "bonded": "Ti to 2 Si and 3 Ti; I to 2 Ti; I to 1 Ti (×3)"}}, "at_the_top": {"bonds_to_the_slab_Å": {"Ti1–Si(s)": [2.45, 2.76], "Ti1–Ti(s)": [3.02], "I2–Ti(s)": [2.93], "I3–Ti(s)": [3.06, 3.13], "I4–Ti(s)": [2.85], "I5–Ti(s)": [2.83]}, "own_bonds_Å": {"Ti1–I2": 2.87, "Ti1–I3": 2.99, "Ti1–I4": 2.77, "Ti1–I5": 2.79, "I3–Si7": 2.69, "Cl6–Si7": 2.06, "Si7–Cl8": 2.06, "Si7–Cl9": 2.09}, "bader_charge_e": -0.64, "bader_charges_e": {"Ti1": 1.26, "I2": -0.49, "I3": -0.35, "I4": -0.53, "I5": -0.5, "Cl6": -0.72, "Si7": 2.15, "Cl8": -0.71, "Cl9": -0.74}, "work_function_eV": {"clean": 4.59, "with_it": 4.63}, "d_band_centre_of_the_bonded_atoms_when_clean_eV": 1.01, "largest_move_of_a_slab_atom_Å": 0.27, "wavenumbers_cm-1": "41i 18 23 35 41 43 46 58 60 62 69 77 82 91 91 101 110 123 156 157 168 183 239 250 412 524 550"}}, "notes": ["SiCl3I* is taken as it lands from the gas, with no full bond from its Si to the slab. A form with one may be much lower, and may be the one in which it lands on another face."], "run_times": ["a search for a fragment's poses with the learned potential PET-MAD (69 atoms): 867 s on 16 vCPUs (Intel Xeon).", "a search for a step's saddles with the learned potential PET-MAD (73 atoms): 1,079 s on 16 vCPUs (AMD EPYC).", "rev-vdW-DF2 search for a saddle and its ends in our DFT code, with the learned potential PET-MAD choosing the steps, 2 runs (73 atoms): 1,107 to 1,221 s each on 16 vCPUs (AMD EPYC).", "rev-vdW-DF2 relaxation of a slab in our DFT code (64 atoms): 52 s on 16 vCPUs (Intel Xeon).", "rev-vdW-DF2 single point on a slab in our DFT code, with a search for lower electronic states, 3 runs (64 to 73 atoms): 33 to 312 s each on 16 vCPUs (AMD EPYC, Intel Xeon).", "r²SCAN+rVV10 single point on a slab in our DFT code, with a search for lower electronic states, 2 runs (64 to 73 atoms): 89 to 114 s each on 16 vCPUs (AMD EPYC).", "optB88-vdW single point on a slab in our DFT code, with a search for lower electronic states, 2 runs (64 to 73 atoms): 43 to 49 s each on 16 vCPUs (Intel Xeon).", "RPBE single point on a slab in our DFT code, with a search for lower electronic states, 2 runs (64 to 73 atoms): 33 to 43 s each on 16 vCPUs (AMD EPYC).", "searches for saddles and their ends with a learned potential, and not DFT (73 atoms): 36 s on one shared H100.", "rev-vdW-DF2 force constants of an adsorbate by finite differences in our DFT code, 2 runs (73 atoms): 306 to 344 s each on 16 vCPUs (AMD EPYC)."]}